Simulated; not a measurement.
{"subject": "A step of wet etching: the Si–Si bond of Si(OH)₂–Si on an edge of a ten-atom cage cut from silicon and capped with H, as on a (100) face, attacked in water by H₂O₂ with NH₃, as an oxidant, with 3 further water molecules", "context": "The cluster is a free molecule that stands for one site of silicon, with no lattice to hold it. The etchant is met in the SC-1 clean. Clusters and etchants are crossed systematically, so this needn't be a workable etch, and one step's rate isn't a film's etch rate.", "cluster_smiles": "O[Si:1]1(O)[SiH]2[SiH2][SiH]3[SiH2][SiH]([SiH2]2)[SiH2][SiH:2]1[SiH2]3", "etchant_smiles": "[OH:3][OH:4].N", "numbered_atoms": "1 is the centre, 2 leaves it, and 3 or an atom like it attacks, and parts from 4. Protons on N, O, S and halogens are free to move, so the names are of the starting forms.", "total_charge": 0, "method": {"search": "A learned potential (OrbMol-v2), with a correction for the solvent that we fitted to DFT, searched at random for the complexes, intermediates and saddles, with protons passing directly or by way of the other molecules. It kept only paths on which the named etchant breaks the named bond, though a water may bind the centre too, and which leave the cluster's other bonds whole. So an attack by another of the molecules, on another bond or on a capping group may be faster. Most of that search ran on a quicker network that we taught to copy the potential, which then refined the lowest. All structures are closed shells, so no path by way of radicals, or of the solid's own electrons and holes, was searched.", "structures_and_vibrations": "B3LYP-D4 in PySCF, in a C-PCM continuum of water with SMD's radii (but at least 2 Å for metals), then converged the lowest candidates, followed each saddle downhill to both its ends by relaxations in short steps, and gave the vibrations, by differences of its forces. Its basis is def2-SVP on H to F, and def2-TZVP on heavier atoms without the main groups' f functions, with diffuse functions on N, chalcogens and halogens. Every structure, vibration and energy here is from DFT or beyond. ", "energies": "Final energies are single points by PySCF, in the def2-TZVPD basis with density fitting, in SMD's continuum of water at 25 °C, with SMD18's radii for Br and I and at least 2 Å for each metal. Elements past Kr have def2's scalar-relativistic core potentials, and there is no other relativity, no spin–orbit coupling and no counterpoise correction. The second continuum is C-PCM, with 1.2 times the van der Waals radii (1.32 Å for H, and at least 2.4 Å for metals) and no surface tensions. The values in a vacuum are on the same structures. There most ions with two or more negative charges don't bind their last electrons, which only the basis holds in. CCSD(T) is a composite estimate of its basis limit in a vacuum, with ωB97M-V's solvation energy added: Hartree–Fock in quadruple zeta, MP2's correlation extrapolated from triple and quadruple zeta (both by PySCF), and Psi4's DLPNO-CCSD(T) less its local MP2 in triple zeta, with its normal cut-offs, but for a tight one on pairs and looser ones on triples. The bases are jun-cc-pV(n+d)Z for H, B to F and Al to Cl, cc-pwCVnZ for the d block, and aug-cc-pwCVnZ less its highest diffuse shell for the heavier p block, with core potentials from Cu on. The d block's outer cores and the heavier p block's d shells are correlated, and other cores are frozen. On 14 small reactions of ours, the local approximation was 0.014 eV (0.6% of their mean size) from canonical CCSD(T) on average, and at most 0.04 eV (3%), and bound every complex a little too weakly.", "charges_and_bond_orders": "Charges, Wiberg's bond orders (both in intrinsic atomic orbitals) and frontier levels are ωB97M-V's in SMD. Atoms are numbered by their lines in that point's own structure, and angles are in degrees.", "free_energies": "A free energy adds to each method's energy the zero-point and thermal terms of a rigid rotor and harmonic oscillator, with Grimme's free-rotor entropy for soft modes, at 1 mol/L. Each state is the lowest arrangement that was found for it, with no symmetry number or entropy of conformers, so values are for one bond. Changes of conformer and of hydrogen bonds, the moves of protons away from an intermediate's centre or within the reactants' and products' complexes, and a metal's uptake of water are all taken to be fast.", "barriers_and_rates": "The barrier is the largest rise in free energy along the path, from the separate reactants, their complex, or any intermediate that is reached before that rise's top. B3LYP-D4, with estimated thermal terms, judges which minima off the path are so reached. But where such a minimum seemed deep enough to raise the barrier, and its way in lay within about 30 kJ/mol of that top, ωB97M-V at 25 °C settles it for all methods. Every method's barrier is along the path that is lowest by ωB97M-V, which needn't be its own lowest. Rates are Eyring's, with no tunnelling or recrossing. The continuum is that of pure water at 25 °C at every temperature, which is a rough stand-in for a hot or concentrated bath, and its own entropy is counted in the energy. Bringing molecules together costs a gas's entropy here, so a barrier from the separate reactants probably grows too fast with temperature, by roughly 15 kJ/mol in 100 K, and these rates give no reliable activation energy."}, "known_errors": "These calculations missed their check against measurements, in every method. On 31 measured rates of molecules in water, ωB97M-V's barriers are 13 kJ/mol (17%) off on average, which is over a hundredfold in rate. It orders 49 of 53 clearly different pairs of molecules' rates rightly, but its differences are about as far off as the measured ones are large. Against 19 etch rates of Si, Ge and their compounds, each taken as one site's barrier, it's 27 kJ/mol (30%) off, and orders only 16 of 21 clear pairs rightly, so it doesn't predict selectivities. Its 22 activation energies are 30 kJ/mol (51%) too low on average. No molecule tested an oxidation, fluoride's attack on Si, or any bond of Si or Ge but Si–O, and nothing tested HfO₂, ZrO₂, a low-k film or any III–V compound but AlN. For Si–Si and Si–H bonds, ωB97M-V's barriers are 4 kJ/mol (5%) off on average against five etch rates of silicon, in baths with no oxidant. In our oxidations by peroxides, ωB97M-V is on average 14 kJ/mol (about 12% of the barrier) above CCSD(T) at 100 highest saddles whose O–O is over 1.7 Å, by up to 49, but on average level with it at 292 shorter ones. So a barrier with a long O–O is probably too high, and its choice between two mechanisms with unlike O–O lengths is unreliable. The products' complex is the lowest oxidised form that was found, which may lie further steps beyond the last saddle. In our own tests, three new searches in place of the one, with an earlier and less thorough way of following them up, moved 102 barriers by 4 kJ/mol (6%) on average, 13 of them by over 10, and by at most 26. Converging and vibrating the structures again in a triple-zeta basis on every atom moved 21 smaller cases' barriers by 1.2 kJ/mol (1.4%) on average, and by at most 4. The forces leave out the grid's response. Adding it, on a finer grid, moved 34 structures' free energies by 0.3 kJ/mol on average (0.4% of a typical barrier), and by at most 3.", "separate_reactants": {"about": "The zero of every level is the cluster alone at 1 mol/L, and the etchant together with its waters at 1 mol/L, each in the continuum. That leaves out the coming together of NH₃ and H₂O₂ from a dilute bath, whose free energy is +3 kJ/mol by ωB97M-V at 1 mol/L, from three waters round each.", "cluster": {"centre": "Si2", "centre's_charge": 1.12, "centre's_neighbours": [{"atoms": "Si2–Si11", "group": "SiH(Si)(Si), which leaves", "length_ang": 2.355, "bond_order": 0.9, "charge": -0.06}, {"atoms": "Si2–O1", "group": "OH", "length_ang": 1.664, "bond_order": 0.76, "charge": -0.9, "hydrogen_bonds_accepted": 0, "angle_from_the_leaving_atom": 111}, {"atoms": "Si2–O3", "group": "OH", "length_ang": 1.664, "bond_order": 0.76, "charge": -0.9, "hydrogen_bonds_accepted": 0, "angle_from_the_leaving_atom": 110}, {"atoms": "Si2–Si4", "group": "SiH(Si)(Si)", "length_ang": 2.343, "bond_order": 0.94, "charge": -0.01, "angle_from_the_leaving_atom": 112}], "highest_filled_eV": -8.979, "lowest_empty_eV": 0.361}, "etchant_with_its_waters": {"molecules": "H₂O₂ + NH₃ + 3 H₂O", "highest_filled_eV": -10.094}}, "mechanism": "oxidation in several steps", "lowest_path_found": [{"point": "the reactants' complex", "molecules": "Si₁₀H₁₅O₂⁻ + H₂O₂ + NH₄⁺ + 3 H₂O", "free_energy_at_25_C_kJ_per_mol": {"ωB97M-V": 15.1, "PBE0-D3(BJ)": 6.8, "r²SCAN-D4": 5.6, "LC-ωPBE-D3(BJ)": 11.0, "ωB97M-V in C-PCM": 25.8}, "energy_without_thermal_terms_by_ωB97M-V_kJ_per_mol": -58.2, "centre": "Si2", "centre's_charge": 1.12, "centre's_neighbours": [{"atoms": "Si2–Si11", "group": "SiH(Si)(Si), which leaves", "length_ang": 2.364, "bond_order": 0.88, "charge": -0.06}, {"atoms": "Si2–O1", "group": "OH", "length_ang": 1.692, "bond_order": 0.69, "charge": -0.87, "hydrogen_bonds_accepted": 1, "angle_from_the_leaving_atom": 108}, {"atoms": "Si2–O3", "group": "O", "length_ang": 1.606, "bond_order": 0.93, "charge": -1.0, "hydrogen_bonds_accepted": 3, "angle_from_the_leaving_atom": 111}, {"atoms": "Si2–Si4", "group": "SiH(Si)(Si)", "length_ang": 2.365, "bond_order": 0.89, "charge": -0.06, "angle_from_the_leaving_atom": 109}], "imaginary_modes_counted_as_real_per_cm": ["31i"]}, {"point": "saddle 1", "what": "Between the two ends of its descents, Si2–O14 forms.", "unstable_mode_per_cm": "146i", "that_mode_mostly_changes": ["Si2–O14"], "free_energy_at_25_C_kJ_per_mol": {"ωB97M-V": 45.5, "PBE0-D3(BJ)": 45.7, "r²SCAN-D4": 36.4, "LC-ωPBE-D3(BJ)": 50.5, "ωB97M-V in C-PCM": 53.9}, "energy_without_thermal_terms_by_ωB97M-V_kJ_per_mol": -32.4, "centre": "Si2", "centre's_charge": 1.17, "centre's_neighbours": [{"atoms": "Si2–Si11", "group": "SiH(Si)(Si), which leaves", "length_ang": 2.395, "bond_order": 0.83, "charge": -0.06}, {"atoms": "Si2–O1", "group": "OH", "length_ang": 1.656, "bond_order": 0.77, "charge": -0.92, "hydrogen_bonds_accepted": 0, "angle_from_the_leaving_atom": 100}, {"atoms": "Si2–O3", "group": "OH", "length_ang": 1.681, "bond_order": 0.71, "charge": -0.87, "hydrogen_bonds_accepted": 1, "angle_from_the_leaving_atom": 94}, {"atoms": "Si2–Si4", "group": "SiH(Si)(Si)", "length_ang": 2.367, "bond_order": 0.87, "charge": -0.06, "angle_from_the_leaving_atom": 104}, {"atoms": "Si2–O14", "group": "O(O)", "length_ang": 2.34, "bond_order": 0.19, "charge": -0.53, "hydrogen_bonds_accepted": 2, "angle_from_the_leaving_atom": 173}]}, {"point": "intermediate 1", "what": "an adduct", "molecules": "Si₁₀H₁₇O₄⁻ + NH₄⁺ + 3 H₂O", "free_energy_at_25_C_kJ_per_mol": {"ωB97M-V": 24.5, "PBE0-D3(BJ)": 30.2, "r²SCAN-D4": 20.6, "LC-ωPBE-D3(BJ)": 31.9, "ωB97M-V in C-PCM": 25.0}, "energy_without_thermal_terms_by_ωB97M-V_kJ_per_mol": -54.1, "centre": "Si2", "centre's_charge": 1.15, "centre's_neighbours": [{"atoms": "Si2–Si11", "group": "SiH(Si)(Si), which leaves", "length_ang": 2.391, "bond_order": 0.84, "charge": -0.04}, {"atoms": "Si2–O1", "group": "OH", "length_ang": 1.71, "bond_order": 0.67, "charge": -0.87, "hydrogen_bonds_accepted": 1, "angle_from_the_leaving_atom": 133}, {"atoms": "Si2–O3", "group": "OH", "length_ang": 1.768, "bond_order": 0.56, "charge": -0.89, "hydrogen_bonds_accepted": 1, "angle_from_the_leaving_atom": 89}, {"atoms": "Si2–Si4", "group": "SiH(Si)(Si)", "length_ang": 2.363, "bond_order": 0.87, "charge": -0.04, "angle_from_the_leaving_atom": 111}, {"atoms": "Si2–O13", "group": "O(O)", "length_ang": 1.877, "bond_order": 0.47, "charge": -0.54, "hydrogen_bonds_accepted": 1, "angle_from_the_leaving_atom": 81}]}, {"point": "saddle 2", "what": "Between the two ends of its descents, Si11–O13 forms, Si2–Si11 breaks, O13–O14 breaks and H19 moves from O1 to O14.", "unstable_mode_per_cm": "409i", "that_mode_mostly_changes": ["O13–O14", "Si11–O13"], "free_energy_at_25_C_kJ_per_mol": {"ωB97M-V": 44.0, "PBE0-D3(BJ)": 38.5, "r²SCAN-D4": 9.3, "LC-ωPBE-D3(BJ)": 65.8, "ωB97M-V in C-PCM": 48.2}, "energy_without_thermal_terms_by_ωB97M-V_kJ_per_mol": -31.3, "centre": "Si2", "centre's_charge": 1.27, "centre's_neighbours": [{"atoms": "Si2–Si11", "group": "SiH(Si)(Si), which leaves", "length_ang": 2.513, "bond_order": 0.63, "charge": -0.05}, {"atoms": "Si2–O1", "group": "OH", "length_ang": 1.719, "bond_order": 0.63, "charge": -0.9, "hydrogen_bonds_accepted": 1, "angle_from_the_leaving_atom": 153}, {"atoms": "Si2–O3", "group": "OH", "length_ang": 1.72, "bond_order": 0.63, "charge": -0.88, "hydrogen_bonds_accepted": 1, "angle_from_the_leaving_atom": 87}, {"atoms": "Si2–Si4", "group": "SiH(Si)(Si)", "length_ang": 2.358, "bond_order": 0.86, "charge": -0.06, "angle_from_the_leaving_atom": 102}, {"atoms": "Si2–O13", "group": "O(O)", "length_ang": 1.742, "bond_order": 0.61, "charge": -0.55, "hydrogen_bonds_accepted": 1, "angle_from_the_leaving_atom": 70}], "other_changing_bonds": [{"atoms": "Si11–O13", "length_ang": 2.522, "bond_order": 0.14}, {"atoms": "O13–O14", "length_ang": 1.622, "bond_order": 0.81}]}, {"point": "the products' complex", "molecules": "Si₁₀H₁₅O₃⁻ + NH₄⁺ + 4 H₂O", "free_energy_at_25_C_kJ_per_mol": {"ωB97M-V": -503.5, "PBE0-D3(BJ)": -487.6, "r²SCAN-D4": -503.0, "LC-ωPBE-D3(BJ)": -496.1, "ωB97M-V in C-PCM": -500.9}, "energy_without_thermal_terms_by_ωB97M-V_kJ_per_mol": -575.1, "centre": "Si2", "centre's_charge": 1.54, "centre's_neighbours": [{"atoms": "Si2–Si11", "group": "SiH(O)(Si)(Si), which leaves", "length_ang": 3.229, "bond_order": 0, "charge": 0.72}, {"atoms": "Si2–O1", "group": "OH", "length_ang": 1.653, "bond_order": 0.76, "charge": -0.94, "hydrogen_bonds_accepted": 0}, {"atoms": "Si2–O3", "group": "O(Si)", "length_ang": 1.654, "bond_order": 0.67, "charge": -1.01, "hydrogen_bonds_accepted": 0}, {"atoms": "Si2–Si4", "group": "SiH(Si)(Si)", "length_ang": 2.347, "bond_order": 0.85, "charge": -0.09}, {"atoms": "Si2–O17", "group": "O", "length_ang": 1.601, "bond_order": 0.91, "charge": -1.02, "hydrogen_bonds_accepted": 3}]}], "barrier": {"at_25_C_kJ_per_mol": {"ωB97M-V": 45.5, "PBE0-D3(BJ)": 45.7, "r²SCAN-D4": 36.4, "LC-ωPBE-D3(BJ)": 65.8, "ωB97M-V in C-PCM": 53.9}, "range_over_the_methods_kJ_per_mol": 29.4, "that_range_as_percent_of_ωB97M-V's_barrier": 65, "by_ωB97M-V_it_runs": "from the separate reactants to saddle 1", "its_parts_by_ωB97M-V_kJ_per_mol": {"energy_in_a_vacuum": -16.4, "the_continuum": -16.0, "zero_point_energy": 14.2, "thermal_enthalpy": -3.5, "minus_T_times_entropy": 67.2}, "the_same_rise_by_the_structures'_B3LYP-D4_kJ_per_mol": 55.2}, "rates": [{"celsius": 25, "barrier_by_ωB97M-V_kJ_per_mol": 45.5, "log10_of_the_rate_per_second_with_1_mol_per_L_of_etchant_with_its_parts_together": {"ωB97M-V": 4.8, "PBE0-D3(BJ)": 4.8, "r²SCAN-D4": 6.4, "LC-ωPBE-D3(BJ)": 1.3, "ωB97M-V in C-PCM": 3.4}}, {"celsius": 80, "barrier_by_ωB97M-V_kJ_per_mol": 58.0, "log10_of_the_rate_per_second_with_1_mol_per_L_of_etchant_with_its_parts_together": {"ωB97M-V": 4.3, "PBE0-D3(BJ)": 4.3, "r²SCAN-D4": 5.6, "LC-ωPBE-D3(BJ)": 1.3, "ωB97M-V in C-PCM": 3.0}}], "net_reaction": {"about": "That bond's reaction with the neutral reagent, between separate molecules in the continuum with no explicit water, each at 1 mol/L but for water, which is pure. The path's own products may differ from these, as by taking up water. Against eight measured equilibria, ωB97M-V's net reactions are 28 kJ/mol (109%) too favourable for the four in which HF replaces a borate's OH, and 6 (47%) off on average for the rest.", "smiles": "OO + O[Si]1(O)[SiH]2[SiH2][SiH]3[SiH2][SiH]([SiH2]2)[SiH2][SiH]1[SiH2]3 >> O + O[Si]1(O)O[SiH]2[SiH2][SiH]3[SiH2][SiH]([SiH2]2)[SiH2][SiH]1[SiH2]3", "free_energy_at_25_C_kJ_per_mol": {"ωB97M-V": -515.2, "PBE0-D3(BJ)": -491.2, "r²SCAN-D4": -507.7, "LC-ωPBE-D3(BJ)": -504.3, "CCSD(T)": -522.5, "ωB97M-V in C-PCM": -516.9}, "energy_without_thermal_terms_by_ωB97M-V_kJ_per_mol": -531.0}, "starts_in_the_search": 8737, "series": ["A bond on an edge of a ten-atom cage cut from silicon and capped with H, as on a (100) face, in which what changes is the centre's groups", "Si–Si bonds of a centre with OH in cages cut from silicon, in which what changes is the site", "M(OH)₂–M′ in a ten-atom cage, as on a (100) face, in which what changes is the elements", "Si(OH)₂–Si on an edge of a ten-atom cage cut from silicon and capped with H, as on a (100) face with each etchant"], "structures_ang": {"the separate cluster": ["O 3.555 0.359 -0.351", "Si 2.045 0.842 -0.855", "O 2.138 2.064 -1.981", "Si 0.986 1.760 1.022", "Si -1.147 2.486 0.368", "Si -2.376 0.683 -0.498", "Si -2.572 -0.973 1.155", "Si -0.442 -1.725 1.794", "Si 0.789 0.082 2.650", "Si 0.649 -2.627 -0.079", "Si 0.848 -0.983 -1.741", "Si -1.282 -0.225 -2.367", "H 4.084 -0.214 -0.927", "H 2.368 1.843 -2.897", "H 1.786 2.905 1.550", "H -1.023 3.558 -0.659", "H -1.868 3.056 1.539", "H -3.735 1.155 -0.897", "H -3.371 -2.116 0.630", "H -3.288 -0.421 2.339", "H -0.577 -2.775 2.846", "H 0.098 0.624 3.853", "H 2.142 -0.377 3.068", "H -0.129 -3.788 -0.594", "H 2.000 -3.118 0.308", "H 1.570 -1.532 -2.928", "H -2.090 -1.351 -2.914", "H -1.156 0.807 -3.433"], "the reactants' complex": ["O -0.048 -2.379 1.239", "Si -0.361 -0.757 0.873", "O -1.918 -0.390 1.009", "Si 0.482 -0.615 -1.331", "Si 2.679 -1.441 -1.331", "Si 4.017 -0.161 0.115", "Si 4.023 2.075 -0.601", "Si 1.830 2.911 -0.628", "Si 0.565 1.599 -2.104", "Si 0.908 2.794 1.528", "Si 0.959 0.581 2.306", "Si 3.164 -0.216 2.301", "O -3.354 -2.449 -1.051", "O -3.716 -2.112 0.305", "N -3.359 0.034 -2.375", "O -2.937 0.272 3.407", "O -1.285 -4.073 -0.541", "O -2.976 1.708 -0.180", "H -0.183 -2.669 2.156", "H -3.216 0.759 -1.625", "H -0.350 -1.424 -2.272", "H 2.691 -2.865 -0.892", "H 3.267 -1.391 -2.700", "H 5.413 -0.689 0.105", "H 4.611 2.175 -1.966", "H 4.870 2.891 0.316", "H 1.841 4.329 -1.096", "H -0.806 2.165 -2.239", "H 1.196 1.637 -3.454", "H 1.668 3.697 2.439", "H -0.500 3.281 1.489", "H 0.417 0.544 3.699", "H 3.191 -1.613 2.821", "H 4.041 0.605 3.184", "H -2.576 -3.068 -0.933", "H -3.010 -1.424 0.570", "H -3.296 -0.918 -1.944", "H -4.280 0.155 -2.808", "H -2.638 0.134 -3.097", "H -2.206 0.652 3.915", "H -2.533 0.027 2.529", "H -0.685 -4.189 -1.293", "H -0.775 -3.540 0.115", "H -2.299 2.394 -0.278", "H -2.525 0.962 0.319"], "saddle 1": ["O -1.319 2.079 1.190", "Si -1.141 0.546 0.589", "O -2.413 -0.479 0.985", "Si 1.109 -0.146 0.339", "Si 2.325 1.608 -0.646", "Si 1.567 2.065 -2.818", "Si 1.789 0.134 -4.134", "Si 0.542 -1.619 -3.195", "Si 1.374 -2.026 -1.043", "Si -1.709 -0.985 -3.027", "Si -1.887 0.911 -1.657", "Si -0.703 2.640 -2.712", "O -1.720 -0.080 3.606", "O -0.527 -0.088 2.756", "N -0.305 -2.772 2.682", "O -2.170 -3.199 0.536", "O 1.306 1.052 4.241", "O 0.524 3.237 2.815", "H -0.655 2.433 1.838", "H -2.507 -0.580 1.955", "H 1.798 -0.466 1.623", "H 2.212 2.838 0.190", "H 3.770 1.240 -0.691", "H 2.373 3.172 -3.414", "H 3.223 -0.262 -4.227", "H 1.313 0.414 -5.519", "H 0.689 -2.844 -4.036", "H 2.826 -2.357 -1.129", "H 0.692 -3.209 -0.447", "H -2.487 -2.122 -2.453", "H -2.252 -0.732 -4.393", "H -3.330 1.313 -1.654", "H -0.850 3.912 -1.948", "H -1.208 2.898 -4.091", "H -1.881 0.870 3.746", "H -0.925 -3.079 1.901", "H -0.637 -3.178 3.562", "H -0.331 -1.701 2.738", "H 0.651 -3.095 2.509", "H -2.312 -2.224 0.536", "H -1.779 -3.395 -0.328", "H 0.642 0.545 3.676", "H 2.174 0.715 3.975", "H 1.233 3.504 2.210", "H 0.915 2.510 3.363"], "intermediate 1": ["O -0.640 1.098 -2.504", "Si -0.651 0.481 -0.909", "O -1.105 2.071 -0.283", "Si -2.605 -0.693 -0.287", "Si -2.055 -2.928 0.166", "Si -0.456 -3.056 1.879", "Si -1.360 -2.064 3.806", "Si -1.833 0.196 3.375", "Si -3.454 0.267 1.677", "Si 0.170 1.267 2.771", "Si 1.016 0.320 0.797", "Si 1.519 -1.904 1.343", "O 0.242 -1.059 -1.503", "O -0.262 -1.609 -2.770", "N 2.862 -0.965 -2.373", "O 1.283 3.081 -2.801", "O 0.790 4.007 -0.229", "O 3.606 1.713 -2.604", "H -0.520 0.401 -3.169", "H -1.818 2.498 -0.784", "H -3.685 -0.667 -1.323", "H -3.246 -3.732 0.568", "H -1.511 -3.580 -1.065", "H -0.145 -4.489 2.167", "H -2.606 -2.776 4.213", "H -0.394 -2.181 4.935", "H -2.379 0.820 4.617", "H -4.661 -0.460 2.170", "H -3.871 1.677 1.431", "H -0.060 2.731 2.639", "H 1.130 1.082 3.900", "H 2.286 1.018 0.428", "H 2.405 -1.969 2.544", "H 2.242 -2.606 0.246", "H 3.168 0.035 -2.484", "H -0.736 -2.407 -2.472", "H 3.484 -1.446 -1.715", "H 2.910 -1.441 -3.280", "H 1.874 -0.998 -2.011", "H 0.585 2.384 -2.777", "H 1.175 3.537 -1.934", "H 0.346 4.861 -0.121", "H 0.066 3.329 -0.175", "H 2.768 2.243 -2.702", "H 4.127 1.912 -3.397"], "saddle 2": ["O -0.601 0.781 -2.823", "Si -0.466 0.363 -1.161", "O -0.281 2.012 -0.707", "Si -2.635 -0.380 -0.611", "Si -2.609 -2.677 -0.133", "Si -1.398 -3.142 1.822", "Si -2.333 -1.927 3.601", "Si -2.237 0.374 3.141", "Si -3.519 0.784 1.222", "Si -0.010 0.989 2.735", "Si 0.841 -0.219 0.904", "Si 0.832 -2.461 1.568", "O 0.519 -1.043 -1.458", "O 0.329 -1.739 -2.911", "N 2.244 3.116 -0.217", "O 3.255 -0.998 -1.899", "O 1.411 2.484 -3.766", "O 3.616 1.671 -2.174", "H -0.506 -0.022 -3.369", "H -0.624 2.634 -1.370", "H -3.580 -0.179 -1.755", "H -3.997 -3.202 0.019", "H -1.991 -3.410 -1.278", "H -1.479 -4.602 2.127", "H -3.751 -2.338 3.815", "H -1.591 -2.228 4.859", "H -2.792 1.134 4.301", "H -4.930 0.374 1.478", "H -3.536 2.247 0.932", "H 0.058 2.459 2.495", "H 0.785 0.720 3.971", "H 2.269 0.213 0.776", "H 1.533 -2.672 2.869", "H 1.512 -3.327 0.564", "H 2.267 4.119 -0.425", "H -0.248 -2.476 -2.643", "H 2.563 2.967 0.746", "H 2.865 2.602 -0.886", "H 1.268 2.752 -0.331", "H 2.289 -1.042 -1.706", "H 3.683 -1.353 -1.105", "H 2.202 2.210 -3.257", "H 0.695 1.892 -3.442", "H 4.525 1.855 -2.455", "H 3.555 0.685 -2.062"], "the products' complex": ["O -1.832 -2.332 -0.022", "Si -0.953 -0.975 -0.361", "O -1.368 0.190 0.737", "Si 1.302 -1.540 -0.040", "Si 1.702 -2.648 1.987", "Si 1.418 -1.228 3.832", "Si 2.937 0.551 3.628", "Si 2.461 1.786 1.689", "Si 2.617 0.399 -0.201", "Si 0.320 2.717 1.926", "Si -1.294 1.024 2.152", "Si -0.768 -0.382 3.964", "O 0.400 -0.958 -3.877", "O -4.353 -2.357 -1.071", "N -0.652 2.180 -2.304", "O -3.539 -0.623 -3.006", "O -1.193 -0.398 -1.836", "O 1.221 1.593 -4.371", "H -2.768 -2.366 -0.352", "H 0.033 2.151 -3.090", "H 1.728 -2.451 -1.146", "H 3.098 -3.171 2.021", "H 0.788 -3.819 2.106", "H 1.716 -1.990 5.081", "H 2.851 1.439 4.821", "H 4.325 0.013 3.563", "H 3.458 2.889 1.552", "H 4.051 0.030 -0.371", "H 2.214 1.172 -1.410", "H -0.003 3.553 0.732", "H 0.300 3.602 3.125", "H -2.632 1.634 2.394", "H -1.745 -1.505 4.050", "H -0.890 0.423 5.213", "H 1.102 -1.548 -3.565", "H -4.171 -1.727 -1.817", "H -1.485 2.704 -2.588", "H -0.911 1.167 -2.061", "H -0.229 2.643 -1.495", "H -3.392 -1.059 -3.859", "H -2.625 -0.531 -2.593", "H -0.189 -0.803 -3.079", "H -5.003 -1.907 -0.512", "H 0.969 1.822 -5.278", "H 0.982 0.634 -4.268"]}, "run_times": ["search by a learned potential (OrbMol-v2) plus a model of solvation (45 atoms): 1,734 s on 32 vCPUs (AMD EPYC).", "convergence of saddles, with the descents to their ends, by B3LYP-D4 in C-PCM water, in PySCF, 2 runs (45 atoms): 3,190 to 3,371 s each on 32 vCPUs (AMD EPYC).", "relaxation of the lowest candidates by B3LYP-D4 in C-PCM water, in PySCF, 3 runs (45 atoms): 1,877 to 2,528 s each on 32 vCPUs (AMD EPYC, Intel Xeon).", "vibrations by B3LYP-D4 in C-PCM water, in PySCF, 17 runs (28 to 45 atoms): 949 to 3,448 s each on 32 vCPUs (AMD EPYC, Intel Xeon).", "search by a learned potential (OrbMol-v2) plus a model of solvation, 3 runs (17 to 29 atoms): 92 to 508 s each on 16 vCPUs (AMD EPYC).", "relaxation of the lowest candidates by B3LYP-D4 in C-PCM water, in PySCF, 2 runs (28 to 29 atoms): 405 to 953 s each on 16 vCPUs (AMD EPYC).", "relaxation of the lowest candidates by B3LYP-D4 in C-PCM water, in PySCF, 3 runs (3 to 17 atoms): 17 to 174 s each on 4 vCPUs (AMD EPYC).", "vibrations by B3LYP-D4 in C-PCM water, in PySCF (17 atoms): 131 s on 16 vCPUs (Intel Xeon).", "search by a learned potential (OrbMol-v2) plus a model of solvation, 2 runs (3 to 4 atoms): 10 to 60 s each on 4 vCPUs (AMD EPYC).", "vibrations by B3LYP-D4 in C-PCM water, in PySCF, 2 runs (3 to 4 atoms): 7 to 13 s each on 4 vCPUs (AMD EPYC).", "def2-TZVPD single points in PySCF, in four functionals in SMD water, and in ωB97M-V also in C-PCM and a vacuum, 5 runs (45 atoms): 1,292 to 1,906 s each on 16 vCPUs (AMD EPYC).", "def2-TZVPD single points in PySCF, in four functionals in SMD water, and in ωB97M-V also in C-PCM and a vacuum, 2 runs (28 to 29 atoms): 810 to 831 s each on 8 vCPUs (Intel Xeon).", "def2-TZVPD single points in PySCF, in four functionals in SMD water, and in ωB97M-V also in C-PCM and a vacuum, 3 runs (3 to 17 atoms): 18 to 166 s each on 4 vCPUs (AMD EPYC)."]}